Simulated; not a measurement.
{"formula": "GaAl2Sb3", "space_group": "Cc", "property": "large polarons", "method": {"name": "r²SCAN+rVV10, by Fröhlich's model and Feynman's solution of it, from the band masses, the Born charges and the vibrations at Γ, with the response to a field in r²SCAN", "program": "dft", "known_error": "In our tests on six simple semiconductors and halides, the electrons' coupling lay within 20% of the value that follows from measurements in five (listed by Devreese, arXiv:cond-mat/0004497) and was half of it in CuCl (whose measured phonon we took from memory), and holes, edges of d or f bands and compounds of Pb, Bi or Po weren't tested."}, "notes": ["Spin–orbit coupling is left out. Where an edge is made of the levels of Sb, other than s levels, it can change that carrier's mass severalfold, and the other values change with the mass.", "Masses are in electron masses, at the polar phonons' energy from each band edge, and α is the Fröhlich coupling. The model leaves out short-range forces, which can trap a carrier whatever its α.", "Here k is in the reciprocal vectors of the cell that is given.", "The remaining notes are on the crystal's structure and ground state.", "The gap in r²SCAN+rVV10 is typically 20 to 30% too narrow, by our tests.", "With spin–orbit coupling a gap in r²SCAN+rVV10 is usually too narrow, so it needn't be nearer the real one than the gap without."], "caution": "Some of these results are doubtful; see the notes after them.", "structure": {"cell": {"a": 7.518, "b": 13.024, "c": 7.519, "beta": 109.38}, "sites": [["Ga", "4a", 0, 0.0828, 0], ["Al", "4a", -0.0003, 0.2496, 0.5], ["Al", "4a", 0.0005, 0.4165, 1.0003], ["Sb", "4a", 0.1244, 0.0826, 0.3736], ["Sb", "4a", 0.1244, 0.2489, 0.8752], ["Sb", "4a", 0.1266, 0.4166, 0.3756]], "relaxed_in": "r²SCAN+rVV10", "starting_structure": "a calculated one from the Alexandria database"}, "values": {"electron_frohlich_coupling": null, "electron_polaron_binding_meV": null, "electron_polaron_mass_m_e": null, "hole_frohlich_coupling": 0.107, "hole_polaron_binding_meV": 3.7, "hole_polaron_mass_m_e": 0.34, "mean_longitudinal_polar_phonon_meV": 34}, "ground_state": {"method": "r²SCAN+rVV10", "program": "dft", "energy_above_hull_meV_per_atom": 3, "magnetic_order": "none"}, "notes_on_the_results": {"notes": ["ε∞ is 11.46 and ε₀ is 12.7, and 1/ε∞ − 1/ε₀, as a mean over directions, is 0.00874. The longitudinal polar modes that screen most lie between 26 and 41 meV.", "Electrons, at the zone-boundary point k = (0, 1, 0): the conductivity mass is 0.17, and α uses ⟨√m⟩² = 0.21. Summed over the polar modes, α is 0.08, and with a mean phonon of 35 meV the length √(ħ/2mω) is 22.9 Å. The polaron is bound by 2.8 meV, and its mass is 0.18. With the band's anisotropy, the coupling is taken to add to the polaron's mass as α = 0.10 would in a round band. By direction and band, the masses run from about 0.12 to 0.97 or more, so one mass stands for them only roughly. None of these numbers for the electrons counts as a value, since in r²SCAN+rVV10 another valley at Γ, or a flat stretch of the band, lies within 0.05 eV of their edge, and the model leaves that out.", "Holes, at Γ: the conductivity mass is 0.33, and α uses ⟨√m⟩² = 0.37, over 3 bands. Summed over the polar modes, α is 0.11, and with a mean phonon of 34 meV the length √(ħ/2mω) is 17.3 Å. The polaron is bound by 3.7 meV, and its mass is 0.34. By direction and band, the masses run from about 0.066 to 1.6 or more, so one mass stands for them only roughly.", "With so narrow a calculated gap, ε∞ and a light band's mass can be far off, and the polarons' values with them."]}, "run_times": {"this_property": ["r²SCAN+rVV10 finite-difference Γ-point phonons with their ground state (12 atoms, 4×4×4 k-mesh): 3.4 min on 16 vCPUs (AMD EPYC).", "r²SCAN DFPT permittivity and Born charges with their ground state (12 atoms, 4×4×4 k-mesh, 6×6×6 k-mesh for the density and further k-points of its own for the field's response): 4.2 min on 16 vCPUs (AMD EPYC).", "r²SCAN+rVV10 single point with band energies, 2 runs (12 atoms, 3×3×3 k-mesh, bands at 105 k-points): 16 to 18 s each on 16 vCPUs (AMD EPYC).", "r²SCAN+rVV10 single point with band energies, 2 runs (12 atoms, 3×3×3 k-mesh, bands at 15 k-points): 25 to 27 s each on 4 vCPUs (AMD EPYC).", "Together these used 2.2 vCPU-hours."]}}